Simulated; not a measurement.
{"formula": "Ba2FeRhO6", "space_group": "Fm-3m", "property": "relaxed structure and formation energy", "method": {"name": "r²SCAN+U (U = 2.5 eV on Fe)", "program": "dft", "known_error": "On oxides and halides with a U in our tests, it missed measured formation enthalpies by 0.03 eV per atom and volumes by 1% on average. Its competing phases and elements may have used one too. Put on one zero, their energies agreed within 0.13 meV per atom in nine of ten, but about one magnetic run in fifty ended in another state."}, "notes": ["A learned potential took the relaxation's first steps, and DFT finished it. No distortion of lower symmetry was looked for, except any that an order of spins or orbitals brings, so the crystal may be unstable against one.", "The hull is built from a list of measured and predicted phases of these elements, in the same method. Most of those were relaxed by a learned potential and then loosely by DFT, which in a few left the potential's cell as it was.", "The energies of the metals with a U, and of O₂, F₂ and Cl₂, each have a shift that is fitted to measured formation enthalpies.", "The states at the Fermi level are averaged over about 0.1 eV.", "The formation energy is relative to bcc Ba, Fe's fitted energy, fcc Rh and O₂'s fitted energy.", "Our list of phases has no other structure of this formula, so none was compared.", "The calculation leaves out spin–orbit coupling, which is strong on Rh, and can change or remove the moments, and with them the order and any gap.", "r²SCAN+U can choose the wrong magnetic order, or give one to a crystal that really has none."], "caution": "Some of these results are doubtful; see the notes after them.", "structure": {"cell": {"a": 8.019}, "sites": [["Ba", "8c", 0.25, 0.25, 0.25], ["Fe", "4a", 0, 0, 0], ["Rh", "4b", 0.5, 0.5, 0.5], ["O", "24e", 0.2531, 0, 0]], "relaxed_in": "r²SCAN+U (U = 2.5 eV on Fe)", "before_relaxation": {"source": "a calculated one from the Alexandria database", "space_group": "Fm-3m", "cell": {"a": 8.126}, "sites": [["Ba", "8c", 0.25, 0.25, 0.25], ["Fe", "4a", 0, 0, 0], ["Rh", "4b", 0.5, 0.5, 0.5], ["O", "24e", 0.2522, 0, 0]]}}, "values": {"formation_energy_eV_per_atom": -2.086, "energy_above_hull_meV_per_atom": 9, "band_gap_eV": 0.0, "states_at_fermi_level_per_eV_per_atom": 0.29, "unenhanced_sommerfeld_coefficient_mJ_per_K2_per_mol_of_atoms": 0.67, "density_g_per_cm3": 6.82, "volume_Å3_per_atom": 12.89, "magnetic_order": "ferromagnetic", "kind_of_order_is_decided_in_this_method": true, "net_moment_μB_per_formula_unit": 7.0, "dimensions_of_bonding": 3, "is_polar": false, "nearest_neighbours_Å": {"Rh–O": 1.98, "Fe–O": 2.03, "Ba–O": 2.84}, "neighbours": {"Ba": "12 O at 2.84 Å [BaO₁₂ cuboctahedron]", "Fe": "6 O at 2.03 Å [FeO₆ octahedron]", "Rh": "6 O at 1.98 Å [RhO₆ octahedron]", "O": "1 Rh at 1.98 Å, 1 Fe at 2.03 Å (Rh–O–Fe 180°) and 4 Ba at 2.84 Å"}, "shortest_distances_of_other_pairs_Å": {"Ba–Fe": 3.47, "Ba–Rh": 3.47}, "lowest_mixture_of_other_formulas": [{"formula": "Ba3Fe2RhO9", "space_group": "P6_3mc", "share_of_atoms": 0.75, "formation_energy_eV_per_atom": -2.141, "structure_is_by_analogy": true}, {"formula": "BaRhO3", "space_group": "Pnma", "share_of_atoms": 0.25, "formation_energy_eV_per_atom": -1.953, "structure_is_from": "our own calculations"}], "energy_above_that_mixture_meV_per_atom": 9}, "notes_on_the_results": {"notes": ["Through its 12 O, Ba shares faces with 6 Ba, 4 Fe and 4 Rh, and corners with 12 Ba. Through its 6 O, Fe shares faces with 8 Ba, and corners with 6 Rh. Through its 6 O, Rh shares faces with 8 Ba, and corners with 6 Fe.", "The relaxed crystal is itself among the listed phases, one from Alexandria.", "The Rh ions lie on a symmetry axis and, by a rough count from the net moment, may have their d level partly filled. Uniform strains that split it led to no clearly lower state, but no run started from a Jahn–Teller distortion that alternates from ion to ion. So r²SCAN+U could have missed a gap that needs such a distortion, or an order of the orbitals or charges.", "Occupations of the d shells' natural orbitals, out of 1 for each spin, with U = 2.5 eV on Fe: Fe, majority 1.00 × 3, 0.98 × 2 and minority 0.21 × 2, 0.16 × 3.", "The electrons with a U may settle in several states, and this is the lowest that a search found in this cell.", "It has no gap, as the valence and conduction bands overlap, by at least 0.66 eV.", "The crystal comes out as a metal with its U, which suits insulators: a U favours moments, and an order of charges or orbitals that would open a gap can be missed."]}, "run_times": {"relaxation_and_ground_state": ["The learned potential PET-OMat, first guess at the structure, which DFT may not use (10 atoms): 10 s on 4 vCPUs (AMD EPYC).", "r²SCAN+U single point, 23 runs: from 8 s (10 atoms, 4×4×4 k-mesh, spin-polarised) to 27 s (20 atoms, 108 k-points, spin-polarised, light settings) on 4 vCPUs (AMD EPYC), summing to 5.2 min.", "r²SCAN+U single point, 4 runs (spin-polarised): from 21 s (40 atoms, 54 k-points, light settings) to 45 s (40 atoms, 216 k-points) on 16 vCPUs (AMD EPYC), summing to 1.9 min.", "r²SCAN+U search for the lowest filling of the orbitals, 2 runs (10 atoms, 3×3×3 k-mesh, spin-polarised, light settings): 5 to 10 s each on 4 vCPUs (AMD EPYC).", "r²SCAN+U relaxation, 3 runs (spin-polarised): from 10 s (10 atoms, 7×7×7 k-mesh, 4 steps) to 65 s (40 atoms, 100 k-points, 6 steps) on 16 vCPUs (AMD EPYC), summing to 1.8 min.", "r²SCAN+U single point with band energies, 2 runs (10 atoms, 864 k-points, spin-polarised): 13 s (bands at 72 k-points) and 24 s (bands at 200 k-points) on 16 vCPUs (AMD EPYC).", "r²SCAN+U single point with band energies, 3 runs (10 atoms, 864 k-points, spin-polarised): from 18 s (bands at 3 k-points) to 22 s (bands at 15 k-points) on 4 vCPUs (AMD EPYC), summing to 62 s.", "Together these used 95 vCPU-minutes."]}}